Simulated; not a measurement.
{"formula": "CdZnTe2", "space_group": "I-42d", "property": "Seebeck coefficient against doping and temperature", "of": {"carriers": "electrons"}, "method": {"name": "Boltzmann equation at a constant relaxation time, on r²SCAN's bands with spin–orbit coupling and without rVV10", "program": "Our DFT code and BoltzTraP2 26.3.1"}, "notes": ["BoltzTraP2 interpolated the bands from 111 k-points that symmetry leaves distinct, and misses further points near the edges by about 1 meV.", "Each mass is that of one parabolic band with as many electrons and the same conductivity or Seebeck coefficient.", "The values without an axis are for grains of all orientations side by side.", "While one sign of carrier conducts, the coefficient depends on how the relaxation time changes with energy, and not on its length. The second set of values has scattering in proportion to the density of states, which in doped crystals missed measurements by more, nearly always falling short, and sometimes had the wrong sign.", "Doping only moves the Fermi level in the static crystal's bands, which is crude at 10²¹ per cm³. Phonon drag and polarons are left out, and whether the crystal can be so doped or so heated isn't calculated.", "The remaining notes are on the crystal's structure and ground state.", "Only estimates put some other structures of this formula higher, so one may still be lower. They rest partly on a stored DFT result in VASP's r²SCAN+rVV10, shifted by a fit to the scale of our DFT code's r²SCAN+rVV10, and partly on a structure that a learned potential relaxed, and DFT didn't.", "The gap in r²SCAN+rVV10 is typically 20 to 30% too narrow, by our tests.", "With spin–orbit coupling a gap in r²SCAN+rVV10 is usually too narrow, so it needn't be nearer the real one than the gap without."], "caution": "Some of these results are doubtful; see the notes after them.", "structure": {"cell": {"a": 6.321, "c": 12.476}, "sites": [["Cd", "4a", 0, 0, 0], ["Zn", "4b", 0, 0, 0.5], ["Te", "8d", 0.2745, 0.25, 0.125]], "relaxed_in": "r²SCAN+rVV10", "starting_structure": "a calculated one from the Materials Project"}, "values": {"net_doping_per_cm3": [1e+18, 1e+19, 1e+20, 1e+21], "seebeck_coefficient_microvolt_per_K": {"300 K": [-206, -68, null, null], "600 K": [-295, -126, null, null], "900 K": [-354, -174, -77, null]}, "seebeck_coefficient_with_scattering_by_density_of_states_microvolt_per_K": {"300 K": [-156, -34, null, null], "600 K": [-236, -74, null, null], "900 K": [-288, -110, 3, null]}, "seebeck_coefficient_by_axis_microvolt_per_K": {"a": {"300 K": [-206, -68, null, null], "600 K": [-296, -126, null, null], "900 K": [-354, -174, -80, null]}, "c": {"300 K": [-206, -68, null, null], "600 K": [-295, -126, null, null], "900 K": [-353, -173, -71, null]}}, "conductivity_over_relaxation_time_1e18_per_ohm_m_s": {"300 K": [0.26, 2.2, null, null], "600 K": [0.23, 2.1, null, null], "900 K": [0.21, 1.9, 13, null]}, "conductivity_over_relaxation_time_by_axis_1e18_per_ohm_m_s": {"a": {"300 K": [0.26, 2.2, null, null], "600 K": [0.23, 2.1, null, null], "900 K": [0.21, 1.9, 13, null]}, "c": {"300 K": [0.26, 2.2, null, null], "600 K": [0.23, 2.1, null, null], "900 K": [0.21, 1.9, 12, null]}}, "undoped_seebeck_coefficient_microvolt_per_K": {"900 K": -439}, "undoped_seebeck_coefficient_with_scattering_by_density_of_states_microvolt_per_K": {"900 K": -683}, "undoped_seebeck_coefficient_by_axis_microvolt_per_K": {"a": {"900 K": -441}, "c": {"900 K": -435}}, "undoped_conductivity_over_relaxation_time_1e18_per_ohm_m_s": {"900 K": 0.0021}, "undoped_conductivity_over_relaxation_time_by_axis_1e18_per_ohm_m_s": {"a": {"900 K": 0.0021}, "c": {"900 K": 0.0021}}, "undoped_carriers_of_each_sign_per_cm3": {"900 K": 8000000000000000.0}, "fermi_level_above_the_conduction_band_bottom_eV": {"300 K": [0.02, 0.15, null, null], "600 K": [-0.04, 0.13, null, null], "900 K": [-0.12, 0.1, 0.48, null]}, "conductivity_mass_in_electron_masses": {"300 K": [0.11, 0.13, null, null], "600 K": [0.12, 0.13, null, null], "900 K": [0.13, 0.15, 0.22, null]}, "seebeck_mass_in_electron_masses": {"300 K": [0.1, 0.11, null, null], "600 K": [0.11, 0.11, null, null], "900 K": [0.11, 0.12, 0.19, null]}, "highest_power_factor_over_relaxation_time_1e10_W_per_m_K2_s": {"300 K": 1.2, "600 K": 3.3, "900 K": 8.0}, "doping_at_that_power_factor_per_cm3": {"300 K": 3e+18, "600 K": 8e+18, "900 K": 1e+20}, "seebeck_coefficient_at_that_power_factor_microvolt_per_K": {"300 K": -135, "600 K": -138, "900 K": -77}, "with_a_coefficient_of_at_least_100_microvolt_per_K": {"highest_power_factor_over_relaxation_time_1e10_W_per_m_K2_s": {"900 K": 6.2}, "doping_at_that_power_factor_per_cm3": {"900 K": 2e+19}, "seebeck_coefficient_at_that_power_factor_microvolt_per_K": {"900 K": -123}}, "gap_of_these_bands_eV": 1.23}, "ground_state": {"method": "r²SCAN+rVV10", "program": "our DFT code", "energy_above_hull_meV_per_atom": 4, "magnetic_order": "none"}, "notes_on_the_results": {"notes": ["The bands have a gap of 1.23 eV, against a gap of 1.48 eV without spin–orbit coupling.", "Within 0.3 eV of their bottom, the conduction bands have minima at Γ (one valley).", "The undoped values hang on the gap, and the coefficient above all on the assumption that electrons and holes have the same relaxation time. At 900 K they hold only for a perfect crystal, since a real one's defects can outnumber so few carriers. At 300 and 600 K the gap is too wide for the sums to give them.", "A null Seebeck coefficient at one doping is where the Fermi level would lie over 0.5 eV beyond the gap, which wasn't calculated.", "The highest power factor is sought among the dopings of 10¹⁷ to 10²¹ per cm³ that give the coefficient the carriers' own sign, and leave the Fermi level within 0.5 eV of the gap. At 900 K it is still rising at one of those limits. At 900 K its coefficient is under 100 μV/K in size, so the carriers' own conduction of heat would leave a poor thermoelectric."], "on_the_method": {"known_error": "In our only tests with gaps over 1 eV in r²SCAN, on three oxides and TiCoSb, whose gaps reach 2.2 eV, it fell short of all 14 measured coefficients, typically by a third."}}, "run_times": {"this_property": ["Our DFT code, r²SCAN single point, 2 runs (8 atoms): 7 s (36 k-points) and 10 s (147 k-points) on 4 vCPUs (AMD EPYC).", "Our DFT code, r²SCAN single point with band energies, 2 runs (8 atoms, 36 k-points): 8 s (bands at 3 k-points) and 14 s (bands at 39 k-points) on 4 vCPUs (AMD EPYC).", "Our DFT code, r²SCAN+SOC single point with band energies, 4 runs (8 atoms, 36 k-points): from 13 s (bands at 17 k-points) to 30 s (bands at 60 k-points) on 16 vCPUs (AMD EPYC), summing to 83 s.", "BoltzTraP2, band interpolation and Boltzmann transport (8 atoms, 10 bands, 111 irreducible k-points): 9 s on 4 vCPUs (AMD EPYC).", "BoltzTraP2, band interpolation and search for valleys (8 atoms, 10 bands, 111 irreducible k-points): 8 s on 4 vCPUs (AMD EPYC).", "Together these used 26 vCPU-minutes."]}}